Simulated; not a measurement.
{"formula": "RaCoIO6", "space_group": "P312", "property": "spin–orbit splittings at the band edges", "method": {"name": "r²SCAN with spin–orbit coupling", "program": "dft", "known_error": "In our tests on 11 semiconductors with no atom heavier than tellurium, r²SCAN's split-off energies were typically 5% under the measured ones (in Carrier and Wei, arXiv:cond-mat/0403409), while its gaps are usually too narrow, and its spin splittings have had only one test against measurement (Sakano et al., arXiv:1205.3005)."}, "notes": ["The bands, and so the gap, were made self-consistent with spin–orbit coupling, with no atom moved.", "Coordinates of k are in the reciprocal axes of the conventional cell.", "The remaining notes are on the crystal's structure and ground state.", "Nearly all the compounds of Ra from which the hull is built are copies of like elements' compounds, so a missing competing phase is likelier than usual.", "The gap in r²SCAN is typically 20 to 30% too narrow, by our tests."], "structure": {"cell": {"a": 5.054, "c": 6.049}, "sites": [["Ra", "1a", 0, 0, 0], ["Co", "1d", "1/3", "2/3", 0.5], ["I", "1f", "2/3", "1/3", 0.5], ["O", "6l", 0.3817, 0.002, 0.6765]], "relaxed_in": "r²SCAN", "starting_structure": "a guess, made by putting other elements into another crystal's structure, with its cell estimated from like compounds, by learned potentials and a fit to DFT's volumes"}, "values": {"r²SCAN_gap_without_the_coupling_eV": 2.06, "r²SCAN_gap_with_the_coupling_eV": 2.02, "valence_top_at": "near k = (0.33, 0.33, 0.03)", "conduction_bottom_at": "near k = (0.33, 0.33, 0.03)", "valence_spin_splitting_meV": 68, "conduction_spin_splitting_meV": 13}, "ground_state": {"method": "r²SCAN", "program": "dft", "energy_above_hull_meV_per_atom": 0, "magnetic_order": "none"}, "notes_on_the_results": {"notes": ["Without the coupling, neither edge is a threefold level that lies clear of the other bands, so no split-off energy is given.", "Spins at the valence edge: the band's two branches lie 68 meV apart, with their spins along [0 0 1]. The edge is a valley away from the k-points at which time reversal makes them meet, so it has no linear coefficient. Of such points the band comes nearest to the edge at M, 50 meV lower, near which its branches part by 2αk, with α of 0.11 eV Å roughly along [0 1 0] and next to nothing across it.", "Spins at the conduction edge: the band's two branches lie 13 meV apart, with their spins along [0 0 1]. The edge is a valley away from the k-points at which time reversal makes them meet, so it has no linear coefficient."]}, "run_times": {"this_property": ["r²SCAN+SOC single point with band energies (9 atoms, 81 k-points, with a search for the band edges over many further k-points): 57 s on 16 vCPUs (Intel Xeon)."]}}